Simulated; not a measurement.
{"formula": "C2H2BrN3Zn", "space_group": "P2_1/c", "property": "effective masses", "method": {"name": "r²SCAN+rVV10 without spin–orbit coupling or phonons, as the bare bands' conductivity masses, averaged over each edge's carriers at 300 K", "program": "The DFT code and BoltzTraP2 26.3.1"}, "notes": ["The layers lie in the bc plane.", "A carrier's mass is the harmonic mean over directions.", "The distance to the next band is the least at one k-point, among the states within 0.1 eV of the edge.", "Coordinates of k are in the reciprocal axes of the conventional cell.", "The remaining notes are on the crystal's structure and ground state.", "The gap in r²SCAN+rVV10 is typically 20 to 30% too narrow, by our tests."], "caution": "Some of these results are doubtful; see the notes after them.", "structure": {"cell": {"a": 6.256, "b": 9.613, "c": 9.727, "beta": 115.69}, "sites": [["Zn", "4e", 0.2287, 0.0739, 0.1806], ["C", "4e", 0.0402, 0.6793, 0.7732], ["C", "4e", 0.2364, 0.2506, 0.4336], ["N", "4e", 0.0419, 0.5974, 0.6647], ["N", "4e", 0.1309, 0.2239, 0.2834], ["N", "4e", 0.137, 0.1428, 0.9691], ["H", "4e", 0.1589, 0.6667, 0.8928], ["H", "4e", 0.3814, 0.1912, 0.5164], ["Br", "4e", 0.3588, 0.5495, 0.181]], "relaxed_in": "r²SCAN+rVV10", "starting_structure": "a measured one from the Crystallography Open Database"}, "values": {"electron_mass_mₑ": 3.8, "electron_masses_by_direction_mₑ": {"at 19° from [101]": 2.5, "along b": 3.8, "at 8° from [10−1]": 8.2}, "electron_mass_within_layers_mₑ": 4.3, "electron_density_of_states_mass_mₑ": 5.2, "effective_density_of_conduction_states_at_300_K_per_cm3": 2.9e+20, "conduction_bottom_at": "near k = (0, 0.42, 0)", "distance_to_the_next_conduction_band_eV": 0.0, "hole_mass_mₑ": 10, "hole_masses_by_direction_mₑ": {"at 20° from a": 7.9, "along b": 8.8, "at 20° from the normal to the ab plane": 20}, "hole_mass_within_layers_mₑ": 9.9, "hole_density_of_states_mass_mₑ": 11, "effective_density_of_valence_states_at_300_K_per_cm3": 8.6e+20, "valence_top_at": "near k = (0.04, 0, 0.21)", "distance_to_the_next_valence_band_eV": 0.0}, "ground_state": {"method": "r²SCAN+rVV10", "program": "dft", "energy_above_hull_meV_per_atom": 115, "magnetic_order": "none"}, "notes_on_the_results": {"notes": ["The valence band comes within 0.02 eV of its top at Γ too."], "on_the_method": {"known_error": "We have no test on bands as narrow as its electrons' and holes', whose masses depend strongly on the functional, and whose real carriers often hop as small polarons."}}, "run_times": {"this_property": ["r²SCAN+rVV10 single point with band energies, 6 runs (36 atoms, 20 k-points): from 7 s (bands at 2 k-points) to 56 s (bands at 320 k-points) on 16 vCPUs (AMD EPYC), summing to 3.2 min.", "BoltzTraP2, band interpolation and Boltzmann transport (36 atoms, 12 bands, 523 irreducible k-points): 6 s on 4 vCPUs (AMD EPYC).", "Together these used 51 vCPU-minutes."]}}